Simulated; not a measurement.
{"formula": "PbB2O3F2", "space_group": "P31m", "property": "refractive index and optical absorption", "method": {"name": "r²SCAN with spin–orbit coupling, by independent particles, with the shift that would give HSE06's gap without the coupling, and without excitons, local fields or phonons", "program": "dft", "known_error": "In our tests it missed 15 measured gaps of compounds of Tl, Pb or Bi by 0.4 eV on average, mostly too low, and eight refractive indices were 4% too high."}, "notes": ["Each transition is smeared by 0.1 eV, which limits how well an onset is placed.", "In our tests on five halides of Tl or Pb, HSE06's gap with the coupling was 0.4 to 1.0 eV narrower than the measured one.", "The remaining notes are on the crystal's structure and ground state.", "The gap in r²SCAN is typically 20 to 30% too narrow, by our tests.", "With spin–orbit coupling a gap in r²SCAN is usually too narrow, so it needn't be nearer the real one than the gap without."], "structure": {"cell": {"a": 4.527, "c": 4.716}, "sites": [["Pb", "1a", 0, 0, 0], ["B", "2b", "1/3", "2/3", 0.4364], ["O", "3c", 0.3998, 0, 0.3381], ["F", "2b", "1/3", "2/3", 0.7451]], "relaxed_in": "r²SCAN", "starting_structure": "a calculated one from the Open Quantum Materials Database"}, "values": {"refractive_index_at_long_wavelengths": 1.81, "electronic_permittivity": 3.27, "refractive_index_at_589_nm": 1.84, "refractive_index_at_589_nm_by_polarisation": {"across c": 1.83, "along c": 1.85}, "birefringence_at_long_wavelengths": 0.02, "birefringence_at_589_nm": 0.022, "abbe_number": 45, "onset_of_direct_absorption_at_1_per_μm_eV": 6.24, "onset_above_band_gap_eV": 0.17, "onset_of_direct_absorption_at_10_per_μm_eV": 6.26, "direct_absorption_at_589_nm_per_μm": 0, "efficiency_of_an_ideal_solar_cell_0.5_μm_thick_by_direct_absorption_percent": 0.0}, "ground_state": {"method": "r²SCAN", "program": "dft", "energy_above_hull_meV_per_atom": 0, "magnetic_order": "none"}, "notes_on_the_results": {"notes": ["Every transition is moved up by 0.92 eV, which without the coupling would make the least direct gap 6.95 eV, as in HSE06. The coupling narrows r²SCAN's least direct gap by 0.70 eV, to 5.33 eV, which the shift makes 6.24 eV. It narrows r²SCAN's band gap by 0.66 eV, and the same change turns the 6.73 eV in HSE06 into 6.08 eV.", "Up to 13 eV, the mean ε₂, smoothed, has peaks of 3.7 at 6.6 eV, 5.2 at 8.4 eV, 4.9 at 9.0 eV and 3.1 at 10.2 eV.", "Without the coupling, by the same functional and shift, absorption would reach 1 per μm at 6.95 eV, which is 0.22 eV above its band gap of 6.73 eV; the index at 589 nm would be 1.81; the Abbe number would be 51.5; a film's efficiency would be 0.0%."]}, "run_times": {"this_property": ["r²SCAN single point, 2 runs (8 atoms): 5 s (5×5×5 k-mesh) and 9 s (8×8×8 k-mesh) on 4 vCPUs (AMD EPYC).", "HSE06 single point with band energies (8 atoms, 4×4×4 k-mesh, bands at 4 k-points): 9 s on 16 vCPUs (AMD EPYC).", "r²SCAN+SOC single point with band energies (8 atoms, 5×5×5 k-mesh, with a search for the band edges over many further k-points): 6 s on 16 vCPUs (AMD EPYC).", "r²SCAN+SOC single point with independent-particle optics (8 atoms, 7×7×7 k-mesh, 35×35×35 k-mesh for the optics, 44 empty bands): 14 min on 32 vCPUs (AMD EPYC).", "r²SCAN single point with independent-particle optics (8 atoms, 7×7×7 k-mesh, 35×35×35 k-mesh for the optics, 22 empty bands): 3.3 min on 16 vCPUs (AMD EPYC).", "r²SCAN single point with independent-particle optics (8 atoms, 6×6×6 k-mesh, 22 empty bands): 2.7 min on 4 vCPUs (AMD EPYC).", "Together these used 8.4 vCPU-hours."]}}